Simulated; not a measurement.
{"formula": "V5Fe6Ga", "space_group": "Immm", "property": "magnetic moments under pressure", "method": {"name": "r²SCAN, from cells of slightly less and more volume with the shape and atoms relaxed, at 0 K", "program": "dft", "known_error": "In our tests of r²SCAN on three strongly magnetic metals, the net moment's fall with pressure was within 12% of the measured one in two of them, but three times too small in YFe₂, and in 29 crystals whose d ln m/d ln V was 1 or more, another meta-GGA found no magnetic order in half, and typically differed by a factor of two in the rest."}, "notes": ["r²SCAN can give V, Cr or Mn moments that are too large, or that the real metal lacks, and may then make it far too soft. In one test, on ten metals in which a third or more of the atoms were of those elements and had at least 1 μB, three bulk moduli were 24 to 43% below the measured ones, and the rest within 18%.", "The remaining notes are on the crystal's structure and ground state.", "r²SCAN puts the magnetic metals Cr, Fe and Co too low in energy beside many of their compounds, so one that has been made can seem unstable, most of all where that element is among its competing phases.", "r²SCAN can give a metal moments that are too large, or that the real one lacks, and can choose the wrong order."], "structure": {"cell": {"a": 4.147, "b": 5.886, "c": 12.429}, "sites": [["V", "2a", 0, 0, 0], ["V", "4i", 0, 0, 0.3382], ["V", "4j", 0.5, 0, 0.1683], ["Fe", "4h", 0, 0.2632, 0.5], ["Fe", "8l", 0, 0.2446, 0.1702], ["Ga", "2d", 0.5, 0, 0.5]], "relaxed_in": "r²SCAN", "starting_structure": "a calculated one from the Alexandria database"}, "values": {"log_moment_slope_with_log_volume": 2.06, "hydrostatic_bulk_modulus_GPa": 124}, "ground_state": {"method": "r²SCAN", "program": "dft", "energy_above_hull_meV_per_atom": 94, "magnetic_order": "ferrimagnetic"}, "notes_on_the_results": {"notes": ["With 2% less and more volume (steps of 0.02 in ln V), and the shape and atoms relaxed, in the same magnetic order, the pressure changes by +2.53 and −2.42 GPa, which is a bulk modulus of 124 GPa. Each 1% of volume changes a by 0.30%, b by 0.34% and c by 0.35%.", "The integral of the spin density's size, which is 1.95 μB per atom, changes by −4.32% when squeezed and by +3.91% when stretched, so d ln m/d ln V is 2.06. The net moment changes by −0.263 and +0.212 μB per formula unit."]}, "run_times": {"this_property": ["r²SCAN relaxation in a fixed cell, 8 runs (12 atoms, 560 k-points, spin-polarised): from 43 s (2 steps) to 74 s (4 steps) on 16 vCPUs (Intel Xeon), summing to 7.8 min."]}}